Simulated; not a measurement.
{"formula": "SrCrHO2", "space_group": "P4/mmm", "property": "effective masses", "method": {"name": "r²SCAN without spin–orbit coupling or phonons, as the bare bands' conductivity masses, averaged over each edge's carriers at 300 K", "program": "The DFT code and BoltzTraP2 26.3.1", "known_error": "We have no test on magnets, whose masses depend strongly on the functional."}, "notes": ["A carrier's mass is the harmonic mean over directions.", "The distance to the next band is the least at one k-point, among the states within 0.1 eV of the edge.", "The moments are held in their order, which a real crystal may have lost at 300 K. Another order, even of nearly the same energy, can halve or double a heavy mass.", "Values are capped at 50 mₑ. A heavier mass is only rough, and the interpolation's noise can make it far too light.", "The remaining notes are on the crystal's structure and ground state.", "r²SCAN can choose the wrong magnetic order, or give one to a crystal that really has none."], "caution": "Some of these results are doubtful; see the notes after them.", "values": {"electron_mass_mₑ": 0.52, "electron_masses_by_direction_mₑ": {"in the ab plane": 7.5, "along c": 0.18}, "electron_density_of_states_mass_mₑ": 2.7, "effective_density_of_conduction_states_at_300_K_per_cm3": 1.1e+20, "distance_to_the_next_conduction_band_of_its_spin_eV": 1.36, "hole_mass_mₑ": 2.9, "hole_masses_by_direction_mₑ": {"in the ab plane": 2.0, "along c": "over 50"}, "hole_density_of_states_mass_mₑ": 7.0, "effective_density_of_valence_states_at_300_K_per_cm3": 4.6e+20, "distance_to_the_next_valence_band_of_its_spin_eV": 0.67}, "structure": {"cell": {"a": 3.928, "c": 3.55}, "sites": [["Sr", "1a", 0, 0, 0], ["Cr", "1d", 0.5, 0.5, 0.5], ["O", "2e", 0, 0.5, 0.5], ["H", "1c", 0.5, 0.5, 0]], "relaxed_in": "r²SCAN", "starting_structure": "a calculated one from the Materials Project"}, "ground_state": {"method": "r²SCAN", "program": "dft", "energy_above_hull_meV_per_atom": 0, "magnetic_order": "antiferromagnetic"}, "notes_on_the_results": {"notes": ["Holes: 1.97 mₑ in the ab plane and 110 along c, with a harmonic mean of 2.93. Their density-of-states mass, with all bands and valleys, is 6.99 mₑ. At the edge's own wavevector, the next band of its spin lies 1.03 eV lower. Among the states within 0.1 eV of the edge, that vertical distance falls to about 0.67 eV.", "The gap of these bands, 0.85 eV, is well under HSE06's, 2.69, but HSE06 can overstate the gaps of such compounds, so either may be the nearer.", "The magnetic cell is twice as large as the crystal's primitive cell. That folds the bands, so the next band can be the same one, brought from another wavevector.", "The remaining notes are on the crystal's structure and ground state.", "Without a U, the gap in r²SCAN of a compound with moments on an open d shell can be several times too narrow."]}, "run_times": {"this_property": ["r²SCAN single point with band energies (10 atoms, 7×7×7 k-mesh, bands at 59 k-points, spin-polarised): 19 s on 4 vCPUs (Intel Xeon).", "r²SCAN single point with band energies, 5 runs (10 atoms, 7×7×7 k-mesh, spin-polarised): from 11 s (bands at 250 k-points) to 23 s (bands at 320 k-points) on 16 vCPUs (Intel Xeon), summing to 78 s.", "BoltzTraP2, band interpolation and Boltzmann transport (10 atoms, 4 bands, 772 irreducible k-points): 34 s on 4 vCPUs (Intel Xeon).", "Together these used 24 vCPU-minutes."]}}